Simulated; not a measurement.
{"material": "amorphous Al₀.₈Sc₀.₂O₁.₅ on 4H-SiC", "family": "amorphous insulators on GaN and silicon carbide", "design": {"channel": "4H-SiC", "host": "Al", "guest": "Sc", "share": 0.2, "nitrogen": 0}, "what": "one periodic stack of amorphous Al₀.₈Sc₀.₂O₁.₅ and 4H-SiC(0001), with two interfaces", "formula": "Al35Sc9C120H24O78Si120", "method": "Quenched from the melt with the learned potential PET-MAD, and partly relaxed in r²SCAN with the channel's inner planes held. The barriers use this stack's line-up, HSE06 edges for the channel, and dielectric-dependent PBE0 edges for the vibrating glass. The channel is two mirrored halves, whose backs are capped with hydrogen and face each other across a gap.", "check_against_measurements": {"summary": "Barriers for holes were compared with 18 photoemission values from three groups, mostly of simple oxides on GaN. A change of insulator within one group's values was 0.63 eV off, against 1.03 eV for predicting no change, but among the metal oxides alone it was hardly better than predicting no change. Barriers for electrons failed the same check (1.6 eV off, no better than no change), and oxynitrides, the interface's own dipole and the other properties are unchecked.", "properties": {"barrier for holes": {"bar": "missed, with an error in a change of 0.63 eV, where 0.5 was allowed and predicting no change gives 1.03", "least_change_taken_as_resolved": "0.65 eV"}}, "failed": {"barrier for electrons": "an error in a change of 1.63 eV, against a bar of 0.50 and 1.60 for predicting no change"}}, "caveats": ["The hybrid's gaps of these glasses can miss those of real films by about 2 eV either way. Silica's is 9.9 eV against a measured 8.9 (Afanas'ev and Stesmans, 2000), and MgO's barriers on GaN are 2.3 eV for holes and 0.1 for electrons, against a measured 1.2 and 2.8 (Supardan and colleagues, 2019)."], "caution": "Some of these results are doubtful; see the notes after them.", "against_photoemission": "This very pair wasn't compared. In the check's Al₂O₃ on 4H-SiC, the insulator's conduction edge over the channel's valence edge is 0.82 eV below one group's measured value, and the barrier for holes is 0.71 eV above one group's measured value. This design may miss by another amount.", "quench_ps": 13.8, "barriers_ev": {"electrons": 1.075, "holes": 2.771}, "r2scan_gap_at_one_k_point_ev": 2.943, "largest_force_left_ev_angstrom": 0.059, "structure_from_learned_potential": {"lattice_angstrom": [[9.228, 5.328, 0.0], [-9.228, 5.328, 0.0], [0.0, 0.0, 44.379]], "sites_fractional": [["Si", 0.0024, 0.5083, 0.6179], ["Si", 0.1702, 0.8387, 0.6171], ["Si", 0.0035, 0.0062, 0.6166], ["Si", 0.1695, 0.3464, 0.6184], ["Si", 0.3337, 0.6763, 0.6165], ["Si", 0.3369, 0.175, 0.6179], ["Si", 0.4967, 0.5104, 0.6196], ["Si", 0.6734, 0.8438, 0.6181], ["Si", 0.5052, 0.0079, 0.6182], ["Si", 0.6682, 0.3396, 0.6178], ["Si", 0.839, 0.677, 0.6179], ["Si", 0.8368, 0.1739, 0.6164], ["C", 0.1672, 0.6724, 0.6027], ["C", 0.3374, 0.006, 0.604], ["C", 0.1691, 0.1758, 0.6044], ["C", 0.3336, 0.5087, 0.6028], ["C", 0.5044, 0.8406, 0.6039], ["C", 0.5027, 0.3434, 0.6044], ["C", 0.6691, 0.674, 0.6049], ["C", 0.8375, 0.0068, 0.6029], ["C", 0.6688, 0.1729, 0.6033], ["C", 0.8351, 0.5068, 0.604], ["C", 0.005, 0.8409, 0.6028], ["C", 0.0015, 0.341, 0.6034], ["Si", 0.1663, 0.6671, 0.5605], ["Si", 0.3342, 0.001, 0.5611], ["Si", 0.1671, 0.1686, 0.5613], ["Si", 0.3332, 0.5011, 0.5608], ["Si", 0.5008, 0.8345, 0.5609], ["Si", 0.5005, 0.3356, 0.5614], ["Si", 0.6667, 0.6675, 0.5616], ["Si", 0.8338, 0.0008, 0.5605], ["Si", 0.6666, 0.1676, 0.5608], ["Si", 0.8334, 0.501, 0.5611], ["Si", 0.0008, 0.8344, 0.5606], ["Si", 0.0004, 0.3349, 0.5608], ["C", 0.1667, 0.5, 0.5467], ["C", 0.3333, 0.8333, 0.5467], ["C", 0.1667, 1.0, 0.5467], ["C", 0.3333, 0.3333, 0.5467], ["C", 0.5, 0.6667, 0.5467], ["C", 0.5, 0.1667, 0.5467], ["C", 0.6667, 0.5, 0.5467], ["C", 0.8333, 0.8333, 0.5467], ["C", 0.6667, 1.0, 0.5467], ["C", 0.8333, 0.3333, 0.5467], ["C", 0.0, 0.6667, 0.5467], ["C", 0.0, 0.1667, 0.5467], ["Si", 0.1667, 0.5, 0.504], ["Si", 0.3333, 0.8333, 0.504], ["Si", 0.1667, 1.0, 0.504], ["Si", 0.3333, 0.3333, 0.504], ["Si", 0.5, 0.6667, 0.504], ["Si", 0.5, 0.1667, 0.504], ["Si", 0.6667, 0.5, 0.504], ["Si", 0.8333, 0.8333, 0.504], ["Si", 0.6667, 1.0, 0.504], ["Si", 0.8333, 0.3333, 0.504], ["Si", 0.0, 0.6667, 0.504], ["Si", 0.0, 0.1667, 0.504], ["C", 0.1667, 0.6667, 0.4898], ["C", 0.3333, 0.0, 0.4898], ["C", 0.1667, 0.1667, 0.4898], ["C", 0.3333, 0.5, 0.4898], ["C", 0.5, 0.8333, 0.4898], ["C", 0.5, 0.3333, 0.4898], ["C", 0.6667, 0.6667, 0.4898], ["C", 0.8333, 0.0, 0.4898], ["C", 0.6667, 0.1667, 0.4898], ["C", 0.8333, 0.5, 0.4898], ["C", 0.0, 0.8333, 0.4898], ["C", 0.0, 0.3333, 0.4898], ["Si", 0.1667, 0.6667, 0.4473], ["Si", 0.3333, 0.0, 0.4473], ["Si", 0.1667, 0.1667, 0.4473], ["Si", 0.3333, 0.5, 0.4473], ["Si", 0.5, 0.8333, 0.4473], ["Si", 0.5, 0.3333, 0.4473], ["Si", 0.6667, 0.6667, 0.4473], ["Si", 0.8333, 0.0, 0.4473], ["Si", 0.6667, 0.1667, 0.4473], ["Si", 0.8333, 0.5, 0.4473], ["Si", 0.0, 0.8333, 0.4473], ["Si", 0.0, 0.3333, 0.4473], ["C", 1.0, 0.5, 0.4332], ["C", 0.1667, 0.8333, 0.4332], ["C", 0.0, 0.0, 0.4332], ["C", 0.1667, 0.3333, 0.4332], ["C", 0.3333, 0.6667, 0.4332], ["C", 0.3333, 0.1667, 0.4332], ["C", 0.5, 0.5, 0.4332], ["C", 0.6667, 0.8333, 0.4332], ["C", 0.5, 1.0, 0.4332], ["C", 0.6667, 0.3333, 0.4332], ["C", 0.8333, 0.6667, 0.4332], ["C", 0.8333, 0.1667, 0.4332], ["Si", 1.0, 0.5, 0.3906], ["Si", 0.1667, 0.8333, 0.3906], ["Si", 0.0, 0.0, 0.3906], ["Si", 0.1667, 0.3333, 0.3906], ["Si", 0.3333, 0.6667, 0.3906], ["Si", 0.3333, 0.1667, 0.3906], ["Si", 0.5, 0.5, 0.3906], ["Si", 0.6667, 0.8333, 0.3906], ["Si", 0.5, 1.0, 0.3906], ["Si", 0.6667, 0.3333, 0.3906], ["Si", 0.8333, 0.6667, 0.3906], ["Si", 0.8333, 0.1667, 0.3906], ["C", 0.1667, 0.6667, 0.3764], ["C", 0.3333, 0.0, 0.3764], ["C", 0.1667, 0.1667, 0.3764], ["C", 0.3333, 0.5, 0.3764], ["C", 0.5, 0.8333, 0.3764], ["C", 0.5, 0.3333, 0.3764], ["C", 0.6667, 0.6667, 0.3764], ["C", 0.8333, 0.0, 0.3764], ["C", 0.6667, 0.1667, 0.3764], ["C", 0.8333, 0.5, 0.3764], ["C", 0.0, 0.8333, 0.3764], ["C", 0.0, 0.3333, 0.3764], ["H", 0.1667, 0.6667, 0.3522], ["H", 0.3333, 0.0, 0.3522], ["H", 0.1667, 0.1667, 0.3522], ["H", 0.3333, 0.5, 0.3522], ["H", 0.5, 0.8333, 0.3522], ["H", 0.5, 0.3333, 0.3522], ["H", 0.6667, 0.6667, 0.3522], ["H", 0.8333, 0.0, 0.3522], ["H", 0.6667, 0.1667, 0.3522], ["H", 0.8333, 0.5, 0.3522], ["H", 0.0, 0.8333, 0.3522], ["H", 0.0, 0.3333, 0.3522], ["Si", 0.9943, 0.4904, 0.9988], ["Si", 0.1611, 0.8258, 0.9994], ["Si", 0.9953, 0.9965, 0.0017], ["Si", 0.1613, 0.3267, 0.9998], ["Si", 0.3271, 0.6622, 0.9976], ["Si", 0.3281, 0.1624, 0.999], ["Si", 0.4972, 0.5002, 0.9992], ["Si", 0.6625, 0.8295, 0.0004], ["Si", 0.4976, 0.9968, 0.0009], ["Si", 0.6653, 0.3297, 0.9986], ["Si", 0.8342, 0.668, 0.999], ["Si", 0.8276, 0.1582, 0.0013], ["C", 0.1615, 0.6593, 0.0132], ["C", 0.3298, 0.9966, 0.0133], ["C", 0.1642, 0.163, 0.0143], ["C", 0.328, 0.4971, 0.013], ["C", 0.494, 0.8277, 0.0137], ["C", 0.4973, 0.3301, 0.0122], ["C", 0.6656, 0.6648, 0.0139], ["C", 0.8289, 0.9946, 0.015], ["C", 0.6638, 0.1642, 0.0148], ["C", 0.8307, 0.4976, 0.0127], ["C", 0.9993, 0.8321, 0.0146], ["C", 0.9952, 0.3264, 0.0143], ["Si", 0.1658, 0.665, 0.0562], ["Si", 0.3326, 0.9996, 0.0564], ["Si", 0.1667, 0.1663, 0.0569], ["Si", 0.3322, 0.5, 0.0561], ["Si", 0.4984, 0.8317, 0.0565], ["Si", 0.4998, 0.3328, 0.0559], ["Si", 0.6667, 0.6663, 0.0565], ["Si", 0.8325, 0.9991, 0.0573], ["Si", 0.6662, 0.1666, 0.057], ["Si", 0.8329, 0.4997, 0.056], ["Si", 1.0, 0.8329, 0.0568], ["Si", 0.9994, 0.3325, 0.0567], ["C", 0.1667, 0.5, 0.0708], ["C", 0.3333, 0.8333, 0.0708], ["C", 0.1667, 1.0, 0.0708], ["C", 0.3333, 0.3333, 0.0708], ["C", 0.5, 0.6667, 0.0708], ["C", 0.5, 0.1667, 0.0708], ["C", 0.6667, 0.5, 0.0708], ["C", 0.8333, 0.8333, 0.0708], ["C", 0.6667, 1.0, 0.0708], ["C", 0.8333, 0.3333, 0.0708], ["C", 0.0, 0.6667, 0.0708], ["C", 0.0, 0.1667, 0.0708], ["Si", 0.1667, 0.5, 0.1135], ["Si", 0.3333, 0.8333, 0.1135], ["Si", 0.1667, 1.0, 0.1135], ["Si", 0.3333, 0.3333, 0.1135], ["Si", 0.5, 0.6667, 0.1135], ["Si", 0.5, 0.1667, 0.1135], ["Si", 0.6667, 0.5, 0.1135], ["Si", 0.8333, 0.8333, 0.1135], ["Si", 0.6667, 1.0, 0.1135], ["Si", 0.8333, 0.3333, 0.1135], ["Si", 0.0, 0.6667, 0.1135], ["Si", 0.0, 0.1667, 0.1135], ["C", 0.1667, 0.6667, 0.1277], ["C", 0.3333, 0.0, 0.1277], ["C", 0.1667, 0.1667, 0.1277], ["C", 0.3333, 0.5, 0.1277], ["C", 0.5, 0.8333, 0.1277], ["C", 0.5, 0.3333, 0.1277], ["C", 0.6667, 0.6667, 0.1277], ["C", 0.8333, 0.0, 0.1277], ["C", 0.6667, 0.1667, 0.1277], ["C", 0.8333, 0.5, 0.1277], ["C", 0.0, 0.8333, 0.1277], ["C", 0.0, 0.3333, 0.1277], ["Si", 0.1667, 0.6667, 0.1702], ["Si", 0.3333, 0.0, 0.1702], ["Si", 0.1667, 0.1667, 0.1702], ["Si", 0.3333, 0.5, 0.1702], ["Si", 0.5, 0.8333, 0.1702], ["Si", 0.5, 0.3333, 0.1702], ["Si", 0.6667, 0.6667, 0.1702], ["Si", 0.8333, 0.0, 0.1702], ["Si", 0.6667, 0.1667, 0.1702], ["Si", 0.8333, 0.5, 0.1702], ["Si", 0.0, 0.8333, 0.1702], ["Si", 0.0, 0.3333, 0.1702], ["C", 1.0, 0.5, 0.1843], ["C", 0.1667, 0.8333, 0.1843], ["C", 0.0, 0.0, 0.1843], ["C", 0.1667, 0.3333, 0.1843], ["C", 0.3333, 0.6667, 0.1843], ["C", 0.3333, 0.1667, 0.1843], ["C", 0.5, 0.5, 0.1843], ["C", 0.6667, 0.8333, 0.1843], ["C", 0.5, 1.0, 0.1843], ["C", 0.6667, 0.3333, 0.1843], ["C", 0.8333, 0.6667, 0.1843], ["C", 0.8333, 0.1667, 0.1843], ["Si", 1.0, 0.5, 0.2269], ["Si", 0.1667, 0.8333, 0.2269], ["Si", 0.0, 0.0, 0.2269], ["Si", 0.1667, 0.3333, 0.2269], ["Si", 0.3333, 0.6667, 0.2269], ["Si", 0.3333, 0.1667, 0.2269], ["Si", 0.5, 0.5, 0.2269], ["Si", 0.6667, 0.8333, 0.2269], ["Si", 0.5, 1.0, 0.2269], ["Si", 0.6667, 0.3333, 0.2269], ["Si", 0.8333, 0.6667, 0.2269], ["Si", 0.8333, 0.1667, 0.2269], ["C", 0.1667, 0.6667, 0.2412], ["C", 0.3333, 0.0, 0.2412], ["C", 0.1667, 0.1667, 0.2412], ["C", 0.3333, 0.5, 0.2412], ["C", 0.5, 0.8333, 0.2412], ["C", 0.5, 0.3333, 0.2412], ["C", 0.6667, 0.6667, 0.2412], ["C", 0.8333, 0.0, 0.2412], ["C", 0.6667, 0.1667, 0.2412], ["C", 0.8333, 0.5, 0.2412], ["C", 0.0, 0.8333, 0.2412], ["C", 0.0, 0.3333, 0.2412], ["H", 0.1667, 0.6667, 0.2653], ["H", 0.3333, 0.0, 0.2653], ["H", 0.1667, 0.1667, 0.2653], ["H", 0.3333, 0.5, 0.2653], ["H", 0.5, 0.8333, 0.2653], ["H", 0.5, 0.3333, 0.2653], ["H", 0.6667, 0.6667, 0.2653], ["H", 0.8333, 0.0, 0.2653], ["H", 0.6667, 0.1667, 0.2653], ["H", 0.8333, 0.5, 0.2653], ["H", 0.0, 0.8333, 0.2653], ["H", 0.0, 0.3333, 0.2653], ["O", 0.8055, 0.6034, 0.8206], ["O", 0.9926, 0.0019, 0.964], ["O", 0.881, 0.1517, 0.751], ["O", 0.1644, 0.8287, 0.6544], ["Sc", 0.4804, 0.1471, 0.9323], ["O", 0.8796, 0.4745, 0.7688], ["Al", 0.9894, 0.096, 0.7308], ["Al", 0.8601, 0.027, 0.6771], ["O", 0.1833, 0.7458, 0.8144], ["O", 0.5822, 0.8592, 0.9112], ["O", 0.8617, 0.5807, 0.8781], ["O", 0.8425, 0.1715, 0.6537], ["O", 0.0636, 0.4136, 0.7862], ["O", 0.0605, 0.2258, 0.8346], ["Al", 0.8043, 0.4622, 0.8434], ["O", 0.7158, 0.2861, 0.8622], ["Al", 0.5383, 0.4832, 0.7282], ["Al", 0.695, 0.0479, 0.741], ["O", 0.0014, 0.1908, 0.6973], ["O", 0.9908, 0.9899, 0.6542], ["O", 0.0757, 0.0512, 0.7574], ["O", 0.3261, 0.6915, 0.7753], ["O", 0.4729, 0.7627, 0.8438], ["Al", 0.2281, 0.9784, 0.8974], ["Sc", 0.6263, 0.1601, 0.8245], ["O", 0.2869, 0.2914, 0.7917], ["O", 0.5634, 0.4565, 0.9074], ["Al", 0.8292, 0.3042, 0.9443], ["Al", 0.1744, 0.6906, 0.6841], ["Sc", 0.651, 0.8505, 0.8706], ["O", 0.5313, 0.5943, 0.8085], ["O", 0.8947, 0.9222, 0.7089], ["O", 0.0096, 0.5166, 0.6554], ["Al", 0.674, 0.1908, 0.6808], ["O", 0.4727, 0.5253, 0.6552], ["O", 0.8507, 0.6925, 0.9629], ["Al", 0.5398, 0.8704, 0.6775], ["O", 0.3401, 0.9328, 0.9178], ["O", 0.6877, 0.8747, 0.6554], ["Al", 0.5327, 0.2129, 0.7452], ["Sc", 0.096, 0.6307, 0.7762], ["O", 0.81, 0.1437, 0.9638], ["O", 0.9366, 0.3268, 0.9102], ["O", 0.1471, 0.6349, 0.9077], ["O", 0.5068, 0.9997, 0.9637], ["O", 0.7195, 0.5771, 0.713], ["O", 0.3062, 0.8133, 0.7141], ["Al", 0.3695, 0.7769, 0.8138], ["O", 0.8164, 0.1863, 0.8087], ["O", 0.3183, 0.665, 0.9591], ["O", 0.6606, 0.8427, 0.9634], ["O", 0.2694, 0.5195, 0.8276], ["Al", 0.0536, 0.6426, 0.8756], ["O", 0.4713, 0.7099, 0.699], ["Al", 0.2487, 0.7637, 0.9369], ["O", 0.1586, 0.8477, 0.8669], ["Al", 0.4437, 0.5689, 0.8456], ["Al", 0.7894, 0.2132, 0.887], ["O", 0.0825, 0.9667, 0.9178], ["O", 0.6768, 0.3327, 0.6548], ["O", 0.4513, 0.5696, 0.7455], ["Al", 0.9213, 0.8412, 0.9384], ["O", 0.1917, 0.2635, 0.9107], ["O", 0.3389, 0.1744, 0.6536], ["O", 0.7652, 0.6794, 0.772], ["Al", 0.3755, 0.3532, 0.8954], ["O", 0.6734, 0.3139, 0.9613], ["Sc", 0.1622, 0.4376, 0.9245], ["O", 0.3149, 0.1572, 0.961], ["O", 0.5227, 0.1801, 0.7054], ["O", 0.0131, 0.7108, 0.6997], ["O", 0.496, 0.5172, 0.9635], ["O", 0.1553, 0.8105, 0.9631], ["O", 0.1515, 0.3052, 0.963], ["O", 0.5771, 0.3878, 0.7574], ["O", 0.1731, 0.5248, 0.6984], ["O", 0.1974, 0.0071, 0.7015], ["Al", 0.7316, 0.4928, 0.7834], ["O", 0.3916, 0.3447, 0.7084], ["Al", 0.2299, 0.1151, 0.778], ["Sc", 0.3489, 0.5015, 0.7837], ["O", 0.7972, 0.8938, 0.8248], ["Al", 0.0157, 0.3588, 0.6821], ["Al", 0.6442, 0.9835, 0.9423], ["O", 0.3617, 0.5289, 0.9032], ["Al", 0.3587, 0.1835, 0.6917], ["O", 0.5822, 0.8804, 0.7538], ["Al", 0.8715, 0.2943, 0.7731], ["Al", 0.4358, 0.7311, 0.7381], ["Al", 0.2354, 0.9165, 0.7314], ["Al", 0.2364, 0.2409, 0.83], ["O", 0.5257, 0.0122, 0.6557], ["O", 0.3311, 0.6938, 0.6541], ["O", 0.7827, 0.0732, 0.8644], ["Al", 0.3367, 0.5419, 0.6768], ["O", 0.6673, 0.1816, 0.7595], ["O", 0.6719, 0.3483, 0.8114], ["Sc", 0.5381, 0.6517, 0.9304], ["O", 0.6235, 0.6487, 0.8631], ["O", 0.4239, 0.9714, 0.8224], ["O", 0.0911, 0.7952, 0.7553], ["Sc", 0.8877, 0.7546, 0.7358], ["Al", 0.7154, 0.6002, 0.8906], ["Al", 0.8742, 0.082, 0.8297], ["O", 0.8616, 0.6932, 0.6543], ["O", 0.6816, 0.0301, 0.6999], ["Al", 0.041, 0.8706, 0.6764], ["O", 0.3668, 0.3676, 0.8547], ["O", 0.1726, 0.3783, 0.6549], ["Al", 0.2369, 0.9162, 0.8307], ["O", 0.9976, 0.4936, 0.8462], ["O", 0.3651, 0.1656, 0.8963], ["O", 0.211, 0.0609, 0.8188], ["O", 0.7752, 0.7609, 0.9119], ["O", 0.3497, 0.0764, 0.7563], ["Al", 0.0812, 0.4076, 0.8259], ["Sc", 0.8255, 0.5204, 0.6833], ["Al", 0.151, 0.1443, 0.9418], ["O", 0.9818, 0.4577, 0.9622], ["O", 0.8425, 0.3402, 0.6974], ["O", 0.6714, 0.1463, 0.9187], ["Al", 0.7264, 0.7132, 0.8106]]}, "structure_after_r2scan": {"lattice_angstrom": [[9.228, 5.328, 0.0], [-9.228, 5.328, 0.0], [0.0, 0.0, 44.379]], "sites_fractional": [["Si", 0.0033, 0.5054, 0.6178], ["Si", 0.1705, 0.8353, 0.6171], ["Si", 0.0045, 0.0026, 0.6167], ["Si", 0.17, 0.3424, 0.6181], ["Si", 0.3332, 0.6726, 0.616], ["Si", 0.3376, 0.1712, 0.6183], ["Si", 0.4967, 0.5062, 0.6197], ["Si", 0.6745, 0.8402, 0.6177], ["Si", 0.5062, 0.0044, 0.6182], ["Si", 0.6688, 0.3357, 0.6179], ["Si", 0.8395, 0.6737, 0.6182], ["Si", 0.8383, 0.1708, 0.6164], ["C", 0.1674, 0.6699, 0.6025], ["C", 0.3381, 0.003, 0.6042], ["C", 0.1699, 0.1725, 0.6046], ["C", 0.3342, 0.5058, 0.6028], ["C", 0.5046, 0.8373, 0.6039], ["C", 0.5031, 0.3398, 0.6047], ["C", 0.6695, 0.6705, 0.6051], ["C", 0.8386, 0.0043, 0.6029], ["C", 0.6698, 0.1698, 0.6034], ["C", 0.8354, 0.5039, 0.6042], ["C", 0.0053, 0.8378, 0.6029], ["C", 0.0022, 0.3382, 0.6034], ["Si", 0.1663, 0.6667, 0.5604], ["Si", 0.3343, 0.0003, 0.5612], ["Si", 0.1672, 0.1679, 0.5613], ["Si", 0.3333, 0.5007, 0.5607], ["Si", 0.5009, 0.8339, 0.5609], ["Si", 0.5006, 0.335, 0.5616], ["Si", 0.6668, 0.6668, 0.5616], ["Si", 0.8342, 0.0005, 0.5605], ["Si", 0.6668, 0.167, 0.5608], ["Si", 0.8335, 0.5005, 0.5612], ["Si", 0.001, 0.8339, 0.5607], ["Si", 0.0004, 0.3343, 0.5608], ["C", 0.1667, 0.5, 0.5467], ["C", 0.3333, 0.8333, 0.5467], ["C", 0.1667, 1.0, 0.5467], ["C", 0.3333, 0.3333, 0.5467], ["C", 0.5, 0.6667, 0.5467], ["C", 0.5, 0.1667, 0.5467], ["C", 0.6667, 0.5, 0.5467], ["C", 0.8333, 0.8333, 0.5467], ["C", 0.6667, 1.0, 0.5467], ["C", 0.8333, 0.3333, 0.5467], ["C", 0.0, 0.6667, 0.5467], ["C", 0.0, 0.1667, 0.5467], ["Si", 0.1667, 0.5, 0.504], ["Si", 0.3333, 0.8333, 0.504], ["Si", 0.1667, 1.0, 0.504], ["Si", 0.3333, 0.3333, 0.504], ["Si", 0.5, 0.6667, 0.504], ["Si", 0.5, 0.1667, 0.504], ["Si", 0.6667, 0.5, 0.504], ["Si", 0.8333, 0.8333, 0.504], ["Si", 0.6667, 1.0, 0.504], ["Si", 0.8333, 0.3333, 0.504], ["Si", 0.0, 0.6667, 0.504], ["Si", 0.0, 0.1667, 0.504], ["C", 0.1667, 0.6667, 0.4898], ["C", 0.3333, 0.0, 0.4898], ["C", 0.1667, 0.1667, 0.4898], ["C", 0.3333, 0.5, 0.4898], ["C", 0.5, 0.8333, 0.4898], ["C", 0.5, 0.3333, 0.4898], ["C", 0.6667, 0.6667, 0.4898], ["C", 0.8333, 0.0, 0.4898], ["C", 0.6667, 0.1667, 0.4898], ["C", 0.8333, 0.5, 0.4898], ["C", 0.0, 0.8333, 0.4898], ["C", 0.0, 0.3333, 0.4898], ["Si", 0.1667, 0.6667, 0.4473], ["Si", 0.3333, 0.0, 0.4473], ["Si", 0.1667, 0.1667, 0.4473], ["Si", 0.3333, 0.5, 0.4473], ["Si", 0.5, 0.8333, 0.4473], ["Si", 0.5, 0.3333, 0.4473], ["Si", 0.6667, 0.6667, 0.4473], ["Si", 0.8333, 0.0, 0.4473], ["Si", 0.6667, 0.1667, 0.4473], ["Si", 0.8333, 0.5, 0.4473], ["Si", 0.0, 0.8333, 0.4473], ["Si", 0.0, 0.3333, 0.4473], ["C", 1.0, 0.5, 0.4332], ["C", 0.1667, 0.8333, 0.4332], ["C", 0.0, 0.0, 0.4332], ["C", 0.1667, 0.3333, 0.4332], ["C", 0.3333, 0.6667, 0.4332], ["C", 0.3333, 0.1667, 0.4332], ["C", 0.5, 0.5, 0.4332], ["C", 0.6667, 0.8333, 0.4332], ["C", 0.5, 1.0, 0.4332], ["C", 0.6667, 0.3333, 0.4332], ["C", 0.8333, 0.6667, 0.4332], ["C", 0.8333, 0.1667, 0.4332], ["Si", 1.0, 0.5, 0.3906], ["Si", 0.1667, 0.8333, 0.3906], ["Si", 0.0, 0.0, 0.3906], ["Si", 0.1667, 0.3333, 0.3906], ["Si", 0.3333, 0.6667, 0.3906], ["Si", 0.3333, 0.1667, 0.3906], ["Si", 0.5, 0.5, 0.3906], ["Si", 0.6667, 0.8333, 0.3906], ["Si", 0.5, 1.0, 0.3906], ["Si", 0.6667, 0.3333, 0.3906], ["Si", 0.8333, 0.6667, 0.3906], ["Si", 0.8333, 0.1667, 0.3906], ["C", 0.1667, 0.6667, 0.3764], ["C", 0.3333, 0.0, 0.3764], ["C", 0.1667, 0.1667, 0.3764], ["C", 0.3333, 0.5, 0.3764], ["C", 0.5, 0.8333, 0.3764], ["C", 0.5, 0.3333, 0.3764], ["C", 0.6667, 0.6667, 0.3764], ["C", 0.8333, 0.0, 0.3764], ["C", 0.6667, 0.1667, 0.3764], ["C", 0.8333, 0.5, 0.3764], ["C", 0.0, 0.8333, 0.3764], ["C", 0.0, 0.3333, 0.3764], ["H", 0.1667, 0.6667, 0.3522], ["H", 0.3333, 0.0, 0.3522], ["H", 0.1667, 0.1667, 0.3522], ["H", 0.3333, 0.5, 0.3522], ["H", 0.5, 0.8333, 0.3522], ["H", 0.5, 0.3333, 0.3522], ["H", 0.6667, 0.6667, 0.3522], ["H", 0.8333, 0.0, 0.3522], ["H", 0.6667, 0.1667, 0.3522], ["H", 0.8333, 0.5, 0.3522], ["H", 0.0, 0.8333, 0.3522], ["H", 0.0, 0.3333, 0.3522], ["Si", 0.9936, 0.4893, 0.9989], ["Si", 0.1606, 0.8244, 0.9994], ["Si", 0.9951, 0.9951, 0.0016], ["Si", 0.1611, 0.3256, 0.0], ["Si", 0.3267, 0.6611, 0.9981], ["Si", 0.328, 0.1611, 0.9992], ["Si", 0.4967, 0.4985, 0.9994], ["Si", 0.6619, 0.8279, 0.0007], ["Si", 0.4977, 0.9955, 0.001], ["Si", 0.6649, 0.3281, 0.9987], ["Si", 0.8331, 0.6668, 0.9991], ["Si", 0.8275, 0.157, 0.0015], ["C", 0.161, 0.6584, 0.0134], ["C", 0.3295, 0.9952, 0.0131], ["C", 0.1638, 0.1617, 0.0143], ["C", 0.3278, 0.4958, 0.0132], ["C", 0.4941, 0.8269, 0.0139], ["C", 0.4971, 0.3289, 0.0122], ["C", 0.6648, 0.6633, 0.014], ["C", 0.8289, 0.9935, 0.015], ["C", 0.6637, 0.1629, 0.0148], ["C", 0.8302, 0.4968, 0.0126], ["C", 0.9988, 0.8308, 0.0145], ["C", 0.9954, 0.3256, 0.0143], ["Si", 0.1655, 0.6647, 0.0562], ["Si", 0.3325, 0.9992, 0.0563], ["Si", 0.1665, 0.1659, 0.0568], ["Si", 0.332, 0.4997, 0.0561], ["Si", 0.4983, 0.8315, 0.0566], ["Si", 0.4998, 0.3325, 0.0559], ["Si", 0.6665, 0.6662, 0.0565], ["Si", 0.8325, 0.9988, 0.0572], ["Si", 0.6662, 0.1664, 0.0569], ["Si", 0.8327, 0.4995, 0.056], ["Si", 0.9999, 0.8328, 0.0568], ["Si", 0.9993, 0.3322, 0.0567], ["C", 0.1667, 0.5, 0.0708], ["C", 0.3333, 0.8333, 0.0708], ["C", 0.1667, 1.0, 0.0708], ["C", 0.3333, 0.3333, 0.0708], ["C", 0.5, 0.6667, 0.0708], ["C", 0.5, 0.1667, 0.0708], ["C", 0.6667, 0.5, 0.0708], ["C", 0.8333, 0.8333, 0.0708], ["C", 0.6667, 1.0, 0.0708], ["C", 0.8333, 0.3333, 0.0708], ["C", 0.0, 0.6667, 0.0708], ["C", 0.0, 0.1667, 0.0708], ["Si", 0.1667, 0.5, 0.1135], ["Si", 0.3333, 0.8333, 0.1135], ["Si", 0.1667, 1.0, 0.1135], ["Si", 0.3333, 0.3333, 0.1135], ["Si", 0.5, 0.6667, 0.1135], ["Si", 0.5, 0.1667, 0.1135], ["Si", 0.6667, 0.5, 0.1135], ["Si", 0.8333, 0.8333, 0.1135], ["Si", 0.6667, 1.0, 0.1135], ["Si", 0.8333, 0.3333, 0.1135], ["Si", 0.0, 0.6667, 0.1135], ["Si", 0.0, 0.1667, 0.1135], ["C", 0.1667, 0.6667, 0.1277], ["C", 0.3333, 0.0, 0.1277], ["C", 0.1667, 0.1667, 0.1277], ["C", 0.3333, 0.5, 0.1277], ["C", 0.5, 0.8333, 0.1277], ["C", 0.5, 0.3333, 0.1277], ["C", 0.6667, 0.6667, 0.1277], ["C", 0.8333, 0.0, 0.1277], ["C", 0.6667, 0.1667, 0.1277], ["C", 0.8333, 0.5, 0.1277], ["C", 0.0, 0.8333, 0.1277], ["C", 0.0, 0.3333, 0.1277], ["Si", 0.1667, 0.6667, 0.1702], ["Si", 0.3333, 0.0, 0.1702], ["Si", 0.1667, 0.1667, 0.1702], ["Si", 0.3333, 0.5, 0.1702], ["Si", 0.5, 0.8333, 0.1702], ["Si", 0.5, 0.3333, 0.1702], ["Si", 0.6667, 0.6667, 0.1702], ["Si", 0.8333, 0.0, 0.1702], ["Si", 0.6667, 0.1667, 0.1702], ["Si", 0.8333, 0.5, 0.1702], ["Si", 0.0, 0.8333, 0.1702], ["Si", 0.0, 0.3333, 0.1702], ["C", 1.0, 0.5, 0.1843], ["C", 0.1667, 0.8333, 0.1843], ["C", 0.0, 0.0, 0.1843], ["C", 0.1667, 0.3333, 0.1843], ["C", 0.3333, 0.6667, 0.1843], ["C", 0.3333, 0.1667, 0.1843], ["C", 0.5, 0.5, 0.1843], ["C", 0.6667, 0.8333, 0.1843], ["C", 0.5, 1.0, 0.1843], ["C", 0.6667, 0.3333, 0.1843], ["C", 0.8333, 0.6667, 0.1843], ["C", 0.8333, 0.1667, 0.1843], ["Si", 1.0, 0.5, 0.2269], ["Si", 0.1667, 0.8333, 0.2269], ["Si", 0.0, 0.0, 0.2269], ["Si", 0.1667, 0.3333, 0.2269], ["Si", 0.3333, 0.6667, 0.2269], ["Si", 0.3333, 0.1667, 0.2269], ["Si", 0.5, 0.5, 0.2269], ["Si", 0.6667, 0.8333, 0.2269], ["Si", 0.5, 1.0, 0.2269], ["Si", 0.6667, 0.3333, 0.2269], ["Si", 0.8333, 0.6667, 0.2269], ["Si", 0.8333, 0.1667, 0.2269], ["C", 0.1667, 0.6667, 0.2412], ["C", 0.3333, 0.0, 0.2412], ["C", 0.1667, 0.1667, 0.2412], ["C", 0.3333, 0.5, 0.2412], ["C", 0.5, 0.8333, 0.2412], ["C", 0.5, 0.3333, 0.2412], ["C", 0.6667, 0.6667, 0.2412], ["C", 0.8333, 0.0, 0.2412], ["C", 0.6667, 0.1667, 0.2412], ["C", 0.8333, 0.5, 0.2412], ["C", 0.0, 0.8333, 0.2412], ["C", 0.0, 0.3333, 0.2412], ["H", 0.1667, 0.6667, 0.2653], ["H", 0.3333, 0.0, 0.2653], ["H", 0.1667, 0.1667, 0.2653], ["H", 0.3333, 0.5, 0.2653], ["H", 0.5, 0.8333, 0.2653], ["H", 0.5, 0.3333, 0.2653], ["H", 0.6667, 0.6667, 0.2653], ["H", 0.8333, 0.0, 0.2653], ["H", 0.6667, 0.1667, 0.2653], ["H", 0.8333, 0.5, 0.2653], ["H", 0.0, 0.8333, 0.2653], ["H", 0.0, 0.3333, 0.2653], ["O", 0.8095, 0.5897, 0.8209], ["O", 0.9937, 0.9999, 0.9639], ["O", 0.8818, 0.1388, 0.7511], ["O", 0.1628, 0.8218, 0.6544], ["Sc", 0.4807, 0.1431, 0.9326], ["O", 0.8812, 0.4615, 0.7688], ["Al", 0.9933, 0.0873, 0.7308], ["Al", 0.8633, 0.021, 0.6771], ["O", 0.1818, 0.7315, 0.8151], ["O", 0.5888, 0.857, 0.9112], ["O", 0.8629, 0.5682, 0.8784], ["O", 0.8456, 0.1683, 0.6539], ["O", 0.0644, 0.4015, 0.7867], ["O", 0.0682, 0.2209, 0.8346], ["Al", 0.807, 0.448, 0.8436], ["O", 0.7181, 0.2718, 0.8619], ["Al", 0.5392, 0.4714, 0.7283], ["Al", 0.6961, 0.0377, 0.7409], ["O", 0.0045, 0.1832, 0.6975], ["O", 0.992, 0.9842, 0.6543], ["O", 0.0821, 0.0464, 0.7574], ["O", 0.3246, 0.6784, 0.7751], ["O", 0.4834, 0.7562, 0.8442], ["Al", 0.2281, 0.9732, 0.8974], ["Sc", 0.626, 0.1448, 0.8239], ["O", 0.2929, 0.2844, 0.7921], ["O", 0.5654, 0.4513, 0.9075], ["Al", 0.8291, 0.3011, 0.9445], ["Al", 0.1724, 0.6808, 0.6834], ["Sc", 0.6625, 0.8434, 0.8713], ["O", 0.5379, 0.5855, 0.808], ["O", 0.8993, 0.9134, 0.7087], ["O", 0.0115, 0.5125, 0.6554], ["Al", 0.6796, 0.184, 0.6804], ["O", 0.4707, 0.5175, 0.6553], ["O", 0.8475, 0.6913, 0.963], ["Al", 0.5477, 0.8671, 0.6773], ["O", 0.3392, 0.9279, 0.9182], ["O", 0.6913, 0.869, 0.6551], ["Al", 0.5353, 0.2037, 0.745], ["Sc", 0.0967, 0.6192, 0.7762], ["O", 0.8099, 0.1411, 0.964], ["O", 0.9381, 0.32, 0.9109], ["O", 0.1476, 0.6293, 0.9082], ["O", 0.5071, 0.9965, 0.9638], ["O", 0.7203, 0.5668, 0.7133], ["O", 0.3027, 0.7971, 0.7156], ["Al", 0.3658, 0.7559, 0.8151], ["O", 0.8167, 0.1702, 0.8088], ["O", 0.3169, 0.663, 0.9598], ["O", 0.6598, 0.8391, 0.9637], ["O", 0.2776, 0.524, 0.8268], ["Al", 0.0551, 0.6338, 0.8757], ["O", 0.472, 0.7048, 0.6979], ["Al", 0.2472, 0.7592, 0.9373], ["O", 0.1585, 0.8398, 0.8671], ["Al", 0.4525, 0.5649, 0.8447], ["Al", 0.7931, 0.2037, 0.8874], ["O", 0.0828, 0.9639, 0.9175], ["O", 0.6791, 0.3264, 0.655], ["O", 0.4503, 0.5603, 0.7439], ["Al", 0.9229, 0.8389, 0.9384], ["O", 0.1929, 0.26, 0.9109], ["O", 0.3398, 0.1668, 0.654], ["O", 0.771, 0.6691, 0.7726], ["Al", 0.3769, 0.3506, 0.8957], ["O", 0.6723, 0.31, 0.9613], ["Sc", 0.1636, 0.4333, 0.925], ["O", 0.3151, 0.1545, 0.9612], ["O", 0.5272, 0.1664, 0.7053], ["O", 0.0135, 0.7004, 0.6999], ["O", 0.4948, 0.513, 0.9636], ["O", 0.1531, 0.8075, 0.9631], ["O", 0.1517, 0.3027, 0.9631], ["O", 0.5801, 0.3784, 0.7579], ["O", 0.1739, 0.5162, 0.6982], ["O", 0.1999, 0.9938, 0.7018], ["Al", 0.7345, 0.4813, 0.7838], ["O", 0.3951, 0.3247, 0.7103], ["Al", 0.2359, 0.1087, 0.7781], ["Sc", 0.3564, 0.4948, 0.783], ["O", 0.8079, 0.8853, 0.8258], ["Al", 0.0179, 0.3498, 0.6818], ["Al", 0.6447, 0.98, 0.9425], ["O", 0.3648, 0.5251, 0.9043], ["Al", 0.3609, 0.1679, 0.6919], ["O", 0.5779, 0.8702, 0.7526], ["Al", 0.8728, 0.2814, 0.7736], ["Al", 0.4293, 0.7225, 0.737], ["Al", 0.2357, 0.9048, 0.7322], ["Al", 0.2424, 0.2324, 0.8302], ["O", 0.5302, 0.0067, 0.6558], ["O", 0.3265, 0.6857, 0.6536], ["O", 0.7954, 0.0657, 0.8656], ["Al", 0.3363, 0.5393, 0.6758], ["O", 0.6696, 0.1715, 0.7596], ["O", 0.6753, 0.3349, 0.8113], ["Sc", 0.5424, 0.6479, 0.9308], ["O", 0.6316, 0.6398, 0.8621], ["O", 0.4235, 0.9553, 0.8227], ["O", 0.0905, 0.7842, 0.7558], ["Sc", 0.8882, 0.7425, 0.7359], ["Al", 0.7188, 0.5921, 0.8906], ["Al", 0.8818, 0.0736, 0.8303], ["O", 0.8624, 0.6877, 0.6547], ["O", 0.6898, 0.0235, 0.6997], ["Al", 0.038, 0.8606, 0.6766], ["O", 0.3688, 0.365, 0.8548], ["O", 0.1717, 0.3719, 0.6547], ["Al", 0.2385, 0.9041, 0.8307], ["O", 0.0015, 0.4823, 0.8471], ["O", 0.3648, 0.1613, 0.8966], ["O", 0.2175, 0.0529, 0.819], ["O", 0.779, 0.7562, 0.9111], ["O", 0.3532, 0.0658, 0.7566], ["Al", 0.0891, 0.4022, 0.8261], ["Sc", 0.8274, 0.5118, 0.683], ["Al", 0.1523, 0.1423, 0.9421], ["O", 0.9796, 0.4554, 0.9624], ["O", 0.8465, 0.3338, 0.6974], ["O", 0.6718, 0.1415, 0.9187], ["Al", 0.7338, 0.7032, 0.8116]]}, "definitions": "The barrier for holes is the channel's valence edge less the insulator's, and that for electrons is the insulator's conduction edge less the channel's. By our own rule, the glass's valence edge passes over one filled level for every 20 anions, which in oxides usually puts it 0.2 to 0.7 eV under the highest, and with nitrogen can put it further. Its conduction edge passes over up to as many empty levels that are spread over fewer than ten atoms.", "notes_on_the_results": {"known_limit": "Against 12 measured cases on GaN and SiC, ten of this method's conduction edges were within about 0.8 eV, as often high as low. MgO's was about 3 eV too low, and that of an oxide of Al and Ti 1.5 eV too high. So a change in the barrier for electrons between insulators was no better than predicting none. "}, "run_times": ["r²SCAN and HSE06 on the channel's crystal (8 atoms): 8 s on 16 vCPUs (Intel Xeon).", "melt, quench and vibrations of the glass with PET-MAD, 6 runs (125 atoms): 2,991 to 3,122 s each on 4 vCPUs (AMD EPYC).", "r²SCAN relaxation of the glass in the DFT code, 6 runs (125 atoms): 108 to 453 s each on 16 vCPUs (AMD EPYC, Intel Xeon).", "levels of the glass in the DFT code, once with HSE06 and twice with dielectric-dependent PBE0, 6 runs (125 atoms): 178 to 411 s each on 16 vCPUs (AMD EPYC, Intel Xeon).", "melt and quench of the insulator on the channel with PET-MAD, 10 runs (290 atoms): 702 to 3,995 s each on 16 vCPUs (AMD EPYC, Intel Xeon).", "r²SCAN relaxation of the stack in the DFT code, 10 runs (386 atoms): 147 to 350 s each on 16 vCPUs (AMD EPYC, Intel Xeon)."]}